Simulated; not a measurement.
{"formula": "La2PtAl6Ge4", "space_group": "R-3m", "property": "electric field gradients and quadrupole couplings", "method": {"name": "r²SCAN", "program": "dft", "known_error": "In our tests on 74 crystals, 83 quadrupole couplings of various elements lay typically 10% from the measured ones, and within 25% four times in five, though small ones can be far off."}, "notes": ["Spin–orbit coupling is left out, which can move the gradients at and beside Pt. In our tests it moved some heavy elements' by next to nothing, and Bi's in Bi₂Se₃ by over half."], "caution": "Some of these results are doubtful; see the notes after them.", "structure": {"cell": {"a": 4.229, "c": 53.462}, "sites": [["La", "6c", 0, 0, 0.4322], ["Pt", "3a", 0, 0, 0], ["Al", "6c", 0, 0, 0.047], ["Al", "6c", 0, 0, 0.1842], ["Al", "6c", 0, 0, 0.32], ["Ge", "6c", 0, 0, 0.136], ["Ge", "6c", 0, 0, 0.2693]], "relaxed_in": "r²SCAN", "starting_structure": "a calculated one, made by putting other elements into a structure from the Materials Project or the Crystallography Open Database and relaxing it with the learned potential PET-OMat"}, "values": {"sites": null}, "ground_state": {"method": "r²SCAN", "program": "dft", "energy_above_hull_meV_per_atom": 0, "magnetic_order": "none"}, "notes_on_the_results": {"notes": ["The gradients are for atoms at rest. Vzz is the tensor's principal value of largest size, in 10²¹ V/m², and η its asymmetry. A site's number counts its element's sites in the structure's order. None is given as a value, since a gradient at Pt didn't settle.", "The gradient at Pt didn't settle, since its Vzz of about +1.40 changes by 1.01 on a coarser mesh of k-points.", "Vzz at other sites: La +0.60, Al1 −2.61, Al2 −0.26, Al3 +3.22, Ge1 −1.91, Ge2 −2.63.", "At another element's site that isn't called unsure, a coarser mesh of k-points may change the gradient by up to a quarter, or by 0.04 × 10²¹ V/m² where it is small."]}, "run_times": {"this_property": ["r²SCAN single point with electric field gradients (13 atoms, 675 k-points, 800 eV cutoff): 23 s on 16 vCPUs (AMD EPYC).", "r²SCAN single point with electric field gradients (13 atoms, 361 k-points, 800 eV cutoff): 76 s on 4 vCPUs (AMD EPYC).", "Together these used 11 vCPU-minutes."]}}